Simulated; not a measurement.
{"formula": "BiAlSe3", "space_group": "Ama2", "property": "refractive index and optical absorption", "method": {"name": "r²SCAN+rVV10 by independent particles, moved to HSE06's gap, without excitons, local fields, phonons or spin–orbit coupling", "program": "dft", "known_error": "In our tests on 54 crystals with direct gaps over 1.2 eV, it missed the refractive index measured below the gap by 3% on average, while Abbe numbers were about a quarter too high, and absorption near the edge was often only half the measured."}, "notes": ["Local fields would lower the index and the absorption most for light polarised perpendicular to its layers. In our tests on four layered semiconductors, that index less the one within the layers was 0.2 to 0.6 too high, so a large birefringence may be half the real one, and a small one many times too small or of the wrong sign. If p, d or f levels of Bi form a band edge, spin–orbit coupling mixes them, which can shrink the spread between polarisations.", "The onsets share the error of HSE06's gap. In our tests on 56 compounds of Tl, Pb or Bi, HSE06 without spin–orbit coupling missed the measured gap by 0.5 eV on average, and was usually too wide.", "Coordinates of k are in the reciprocal axes of the conventional cell.", "The remaining notes are on the crystal's structure and ground state.", "Without spin–orbit coupling, the gap in r²SCAN+rVV10 of a compound of Pb, Bi or Po can be far wider than the real one, as it is in PbTe and Bi₂Te₃.", "With spin–orbit coupling a gap in r²SCAN+rVV10 is usually too narrow, so it needn't be nearer the real one than the gap without."], "caution": "Some of these results are doubtful; see the notes after them.", "values": {"refractive_index_at_long_wavelengths": 2.89, "electronic_permittivity": 8.33, "refractive_index_at_589_nm": 3.29, "refractive_index_at_589_nm_by_polarisation": {"along a": 3.32, "along b": 3.26, "along c": 3.3}, "birefringence_at_long_wavelengths": 0.041, "birefringence_at_589_nm": 0.058, "abbe_number": null, "onset_of_direct_absorption_at_1_per_μm_eV": 2.56, "onset_above_band_gap_eV": 0.34, "onset_of_direct_absorption_at_10_per_μm_eV": 2.76, "direct_absorption_at_589_nm_per_μm": 0, "efficiency_of_an_ideal_solar_cell_0.5_μm_thick_by_direct_absorption_percent": 9.9}, "structure": {"cell": {"a": 4.016, "b": 22.27, "c": 6.526}, "sites": [["Bi", "4b", 0.25, 0.1628, 0], ["Al", "4b", 0.25, 0.3827, 0.0562], ["Se", "4b", 0.25, 0.0699, 0.7061], ["Se", "4b", 0.25, 0.286, 0.2143], ["Se", "4b", 0.25, 0.4079, 0.7059]], "relaxed_in": "r²SCAN+rVV10", "starting_structure": "a calculated one from the Alexandria database"}, "ground_state": {"method": "r²SCAN+rVV10", "program": "dft", "energy_above_hull_meV_per_atom": 32, "magnetic_order": "none"}, "notes_on_the_results": {"notes": ["Every transition is moved up by 0.34 eV, which makes the least direct gap 2.48 eV, as in HSE06. The band gap in HSE06 is 2.22 eV, and without phonons nothing is absorbed between the two.", "The transition across r²SCAN+rVV10's least direct gap, at the zone-boundary point k = (0, 1, 0), is allowed: its Kane energy 2|p|²/m is 1.21 eV, as a mean over polarisations (0.00 along a, 3.6 along b and 0.00 along c).", "Some polarisation reaches 1 per μm at 2.50 eV, and at 2.68 eV all of them do, a spread of 0.18 eV. By axis, it is first reached at 2.66 eV along a, 2.50 eV along b and 2.68 eV along c.", "Up to 9 eV, the mean ε₂, smoothed, has a peak of 16 at 3.7 eV.", "The mean index rises by 0.5389 from 656 to 486 nm, for an Abbe number of 4.3, which doesn't count, since the crystal absorbs at or near those wavelengths.", "Sunlight (AM1.5G) offers 10.2 mA/cm² above the band gap of 2.22 eV, of which a film 500 nm thick on a mirror, with no reflection at its front, absorbs 5.6 by direct transitions. With only the radiative loss of a perfect absorber with that gap, a film's efficiency would be 9.9%.", "Spin–orbit coupling, which is left out, narrows the least direct gap by 0.63 eV, and may move the onsets by as much. The absorption at 589 nm could then be much stronger. A solar cell's efficiency could be far from this one."]}, "run_times": {"this_property": ["HSE06 single point with band energies (10 atoms, 36 k-points, bands at 4 k-points): 34 s on 16 vCPUs (AMD EPYC).", "r²SCAN+rVV10 single point with independent-particle optics, 2 runs (10 atoms, 60 k-points): 41 s (1 k-point for the optics, 20 empty bands) and 4.8 min (52 empty bands) on 4 vCPUs (AMD EPYC).", "Together these used 31 vCPU-minutes."]}}